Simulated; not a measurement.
{"subject": "A step of wet etching: the Si–Ge bond of Si(OH)₃–GeH₃, attacked in water by H₂O₂ with HF, as an oxidant, with 3 further water molecules", "context": "The cluster is a free molecule that stands for one site of SiGe, with no lattice to hold it. The etchant is met in mixtures of HF and H₂O₂. Clusters and etchants are crossed systematically, so this needn't be a workable etch, and one step's rate isn't a film's etch rate.", "cluster_smiles": "O[Si:1](O)(O)[GeH3:2]", "etchant_smiles": "[OH:3][OH:4].F", "numbered_atoms": "1 is the centre, 2 leaves it, and 3 or an atom like it attacks, and parts from 4. Protons on N, O, S and halogens are free to move, so the names are of the starting forms.", "total_charge": 0, "method": {"search": "A learned potential (OrbMol-v2), with a correction for the solvent that we fitted to DFT, searched at random for the complexes, intermediates and saddles, with protons passing directly or by way of the other molecules. It kept only paths on which the named etchant breaks the named bond, though a water may bind the centre too, and which leave the cluster's other bonds whole. So an attack by another of the molecules, on another bond or on a capping group may be faster. Most of that search ran on a quicker network that we taught to copy the potential, which then refined the lowest. All structures are closed shells, so no path by way of radicals, or of the solid's own electrons and holes, was searched.", "structures_and_vibrations": "B3LYP-D4 in PySCF, in a C-PCM continuum of water with SMD's radii (but at least 2 Å for metals), then converged the lowest candidates, followed each saddle downhill to both its ends by relaxations in short steps, and gave the vibrations, by differences of its forces. Its basis is def2-SVP on H to F, and def2-TZVP on heavier atoms without the main groups' f functions, with diffuse functions on N, chalcogens and halogens. Every structure, vibration and energy here is from DFT or beyond. ", "energies": "Final energies are single points by PySCF, in the def2-TZVPD basis with density fitting, in SMD's continuum of water at 25 °C, with SMD18's radii for Br and I and at least 2 Å for each metal. Elements past Kr have def2's scalar-relativistic core potentials, and there is no other relativity, no spin–orbit coupling and no counterpoise correction. The second continuum is C-PCM, with 1.2 times the van der Waals radii (1.32 Å for H, and at least 2.4 Å for metals) and no surface tensions. The values in a vacuum are on the same structures. There most ions with two or more negative charges don't bind their last electrons, which only the basis holds in. CCSD(T) is a composite estimate of its basis limit in a vacuum, with ωB97M-V's solvation energy added: Hartree–Fock in quadruple zeta, MP2's correlation extrapolated from triple and quadruple zeta (both by PySCF), and Psi4's DLPNO-CCSD(T) less its local MP2 in triple zeta, with its normal cut-offs, but for a tight one on pairs and looser ones on triples. The bases are jun-cc-pV(n+d)Z for H, B to F and Al to Cl, cc-pwCVnZ for the d block, and aug-cc-pwCVnZ less its highest diffuse shell for the heavier p block, with core potentials from Cu on. The d block's outer cores and the heavier p block's d shells are correlated, and other cores are frozen. On 14 small reactions of ours, the local approximation was 0.014 eV (0.6% of their mean size) from canonical CCSD(T) on average, and at most 0.04 eV (3%), and bound every complex a little too weakly.", "charges_and_bond_orders": "Charges, Wiberg's bond orders (both in intrinsic atomic orbitals) and frontier levels are ωB97M-V's in SMD. Atoms are numbered by their lines in that point's own structure, and angles are in degrees.", "free_energies": "A free energy adds to each method's energy the zero-point and thermal terms of a rigid rotor and harmonic oscillator, with Grimme's free-rotor entropy for soft modes, at 1 mol/L. Each state is the lowest arrangement that was found for it, with no symmetry number or entropy of conformers, so values are for one bond. Changes of conformer and of hydrogen bonds, the moves of protons away from an intermediate's centre or within the reactants' and products' complexes, and a metal's uptake of water are all taken to be fast.", "barriers_and_rates": "The barrier is the largest rise in free energy along the path, from the separate reactants, their complex, or any intermediate that is reached before that rise's top. B3LYP-D4, with estimated thermal terms, judges which minima off the path are so reached. But where such a minimum seemed deep enough to raise the barrier, and its way in lay within about 30 kJ/mol of that top, ωB97M-V at 25 °C settles it for all methods. Every method's barrier is along the path that is lowest by ωB97M-V, which needn't be its own lowest. Rates are Eyring's, with no tunnelling or recrossing. The continuum is that of pure water at 25 °C at every temperature, which is a rough stand-in for a hot or concentrated bath, and its own entropy is counted in the energy. Bringing molecules together costs a gas's entropy here, so a barrier from the separate reactants probably grows too fast with temperature, by roughly 15 kJ/mol in 100 K, and these rates give no reliable activation energy."}, "known_errors": "These calculations missed their check against measurements, in every method. On 31 measured rates of molecules in water, ωB97M-V's barriers are 13 kJ/mol (17%) off on average, which is over a hundredfold in rate. It orders 49 of 53 clearly different pairs of molecules' rates rightly, but its differences are about as far off as the measured ones are large. Against 19 etch rates of Si, Ge and their compounds, each taken as one site's barrier, it's 27 kJ/mol (30%) off, and orders only 16 of 21 clear pairs rightly, so it doesn't predict selectivities. Its 22 activation energies are 30 kJ/mol (51%) too low on average. No molecule tested an oxidation, fluoride's attack on Si, or any bond of Si or Ge but Si–O, and nothing tested HfO₂, ZrO₂, a low-k film or any III–V compound but AlN. For bonds of Ge, ωB97M-V rightly makes SiGe slower than Si in TMAH, but with a barrier 40 kJ/mol (46%) too high. That of Ge in H₂O₂ is 57 (83%) too high, which wrongly makes it slower than Si there, though it really etches far faster. In our oxidations by peroxides, ωB97M-V is on average 14 kJ/mol (about 12% of the barrier) above CCSD(T) at 100 highest saddles whose O–O is over 1.7 Å, by up to 49, but on average level with it at 292 shorter ones. So a barrier with a long O–O is probably too high, and its choice between two mechanisms with unlike O–O lengths is unreliable. The products' complex is the lowest oxidised form that was found, which may lie further steps beyond the last saddle. In our own tests, three new searches in place of the one, with an earlier and less thorough way of following them up, moved 102 barriers by 4 kJ/mol (6%) on average, 13 of them by over 10, and by at most 26. Converging and vibrating the structures again in a triple-zeta basis on every atom moved 21 smaller cases' barriers by 1.2 kJ/mol (1.4%) on average, and by at most 4. The forces leave out the grid's response. Adding it, on a finer grid, moved 34 structures' free energies by 0.3 kJ/mol on average (0.4% of a typical barrier), and by at most 3.", "separate_reactants": {"about": "The zero of every level is the cluster alone at 1 mol/L, and the etchant together with its waters at 1 mol/L, each in the continuum. That leaves out the coming together of HF and H₂O₂ from a dilute bath, whose free energy is +10 kJ/mol by ωB97M-V at 1 mol/L, from three waters round each.", "cluster": {"centre": "Si2", "centre's_charge": 1.61, "centre's_neighbours": [{"atoms": "Si2–Ge5", "group": "GeH₃, which leaves", "length_ang": 2.386, "bond_order": 0.88, "charge": 0.12}, {"atoms": "Si2–O1", "group": "OH", "length_ang": 1.647, "bond_order": 0.74, "charge": -0.92, "hydrogen_bonds_accepted": 0, "angle_from_the_leaving_atom": 112}, {"atoms": "Si2–O3", "group": "OH", "length_ang": 1.647, "bond_order": 0.74, "charge": -0.92, "hydrogen_bonds_accepted": 0, "angle_from_the_leaving_atom": 112}, {"atoms": "Si2–O4", "group": "OH", "length_ang": 1.647, "bond_order": 0.74, "charge": -0.92, "hydrogen_bonds_accepted": 0, "angle_from_the_leaving_atom": 112}], "highest_filled_eV": -9.786, "lowest_empty_eV": 0.733}, "etchant_with_its_waters": {"molecules": "H₂O₂ + HF + 3 H₂O", "highest_filled_eV": -10.851}}, "mechanism": "oxidation in several steps", "lowest_path_found": [{"point": "the reactants' complex", "molecules": "GeSiH₆O₃ + H₂O₂ + HF + 3 H₂O", "free_energy_at_25_C_kJ_per_mol": {"ωB97M-V": 13.3, "PBE0-D3(BJ)": 6.4, "r²SCAN-D4": 5.7, "LC-ωPBE-D3(BJ)": 11.7, "ωB97M-V in C-PCM": 16.4}, "energy_without_thermal_terms_by_ωB97M-V_kJ_per_mol": -45.5, "centre": "Si2", "centre's_charge": 1.58, "centre's_neighbours": [{"atoms": "Si2–Ge5", "group": "GeH₃, which leaves", "length_ang": 2.387, "bond_order": 0.89, "charge": 0.13}, {"atoms": "Si2–O1", "group": "OH", "length_ang": 1.644, "bond_order": 0.76, "charge": -0.91, "hydrogen_bonds_accepted": 0, "angle_from_the_leaving_atom": 115}, {"atoms": "Si2–O3", "group": "OH", "length_ang": 1.65, "bond_order": 0.73, "charge": -0.9, "hydrogen_bonds_accepted": 1, "angle_from_the_leaving_atom": 111}, {"atoms": "Si2–O4", "group": "OH", "length_ang": 1.649, "bond_order": 0.74, "charge": -0.89, "hydrogen_bonds_accepted": 1, "angle_from_the_leaving_atom": 110}]}, {"point": "saddle 1", "what": "Between the two ends of its descents, Si2–O7 forms and H19 moves from O7 to F8.", "unstable_mode_per_cm": "168i", "that_mode_mostly_changes": ["F8–H19", "O7–H19", "Si2–O7"], "free_energy_at_25_C_kJ_per_mol": {"ωB97M-V": 67.7, "PBE0-D3(BJ)": 64.2, "r²SCAN-D4": 53.7, "LC-ωPBE-D3(BJ)": 66.5, "ωB97M-V in C-PCM": 74.2}, "energy_without_thermal_terms_by_ωB97M-V_kJ_per_mol": 4.4, "note": "By ωB97M-V, with the thermal terms, it lies under a neighbouring minimum, and so is no barrier from that side.", "centre": "Si2", "centre's_charge": 1.54, "centre's_neighbours": [{"atoms": "Si2–Ge5", "group": "GeH₃, which leaves", "length_ang": 2.401, "bond_order": 0.86, "charge": 0.13}, {"atoms": "Si2–O1", "group": "OH", "length_ang": 1.696, "bond_order": 0.65, "charge": -0.86, "hydrogen_bonds_accepted": 1, "angle_from_the_leaving_atom": 122}, {"atoms": "Si2–O3", "group": "OH", "length_ang": 1.66, "bond_order": 0.74, "charge": -0.91, "hydrogen_bonds_accepted": 0, "angle_from_the_leaving_atom": 123}, {"atoms": "Si2–O4", "group": "OH", "length_ang": 1.713, "bond_order": 0.62, "charge": -0.9, "hydrogen_bonds_accepted": 1, "angle_from_the_leaving_atom": 92}, {"atoms": "Si2–O7", "group": "OH(O)", "length_ang": 2.083, "bond_order": 0.31, "charge": -0.45, "hydrogen_bonds_accepted": 0, "angle_from_the_leaving_atom": 82}], "other_changing_bonds": [{"atoms": "O7–H19", "length_ang": 1.185, "bond_order": 0.45}, {"atoms": "F8–H19", "length_ang": 1.167, "bond_order": 0.38}]}, {"point": "intermediate 1", "what": "an adduct", "molecules": "GeSiH₇O₅⁻ + HF + H₃O⁺ + 2 H₂O", "free_energy_at_25_C_kJ_per_mol": {"ωB97M-V": 69.5, "PBE0-D3(BJ)": 62.3, "r²SCAN-D4": 50.5, "LC-ωPBE-D3(BJ)": 70.2, "ωB97M-V in C-PCM": 70.7}, "energy_without_thermal_terms_by_ωB97M-V_kJ_per_mol": 8.4, "centre": "Si2", "centre's_charge": 1.55, "centre's_neighbours": [{"atoms": "Si2–Ge5", "group": "GeH₃, which leaves", "length_ang": 2.424, "bond_order": 0.82, "charge": 0.11}, {"atoms": "Si2–O1", "group": "OH", "length_ang": 1.697, "bond_order": 0.66, "charge": -0.88, "hydrogen_bonds_accepted": 1, "angle_from_the_leaving_atom": 120}, {"atoms": "Si2–O3", "group": "OH", "length_ang": 1.693, "bond_order": 0.66, "charge": -0.86, "hydrogen_bonds_accepted": 1, "angle_from_the_leaving_atom": 127}, {"atoms": "Si2–O4", "group": "OH", "length_ang": 1.787, "bond_order": 0.52, "charge": -0.84, "hydrogen_bonds_accepted": 1, "angle_from_the_leaving_atom": 91}, {"atoms": "Si2–O6", "group": "O(O)", "length_ang": 1.801, "bond_order": 0.55, "charge": -0.57, "hydrogen_bonds_accepted": 0, "angle_from_the_leaving_atom": 82}]}, {"point": "saddle 2", "what": "Between the two ends of its descents, Ge5–O6 forms, Si2–Ge5 breaks, O6–O7 breaks, H13 moves from O3 to O7, H20 moves from O9 to F8 and H26 moves from O11 to O3.", "unstable_mode_per_cm": "405i", "that_mode_mostly_changes": ["O6–O7", "Ge5–O6"], "free_energy_at_25_C_kJ_per_mol": {"ωB97M-V": 101.5, "PBE0-D3(BJ)": 80.0, "r²SCAN-D4": 48.7, "LC-ωPBE-D3(BJ)": 115.0, "ωB97M-V in C-PCM": 104.5}, "energy_without_thermal_terms_by_ωB97M-V_kJ_per_mol": 45.3, "centre": "Si2", "centre's_charge": 1.67, "centre's_neighbours": [{"atoms": "Si2–Ge5", "group": "GeH₃, which leaves", "length_ang": 2.548, "bond_order": 0.6, "charge": 0.08}, {"atoms": "Si2–O1", "group": "OH", "length_ang": 1.701, "bond_order": 0.63, "charge": -0.87, "hydrogen_bonds_accepted": 1, "angle_from_the_leaving_atom": 96}, {"atoms": "Si2–O3", "group": "OH", "length_ang": 1.717, "bond_order": 0.6, "charge": -0.86, "hydrogen_bonds_accepted": 1, "angle_from_the_leaving_atom": 167}, {"atoms": "Si2–O4", "group": "OH", "length_ang": 1.692, "bond_order": 0.66, "charge": -0.88, "hydrogen_bonds_accepted": 1, "angle_from_the_leaving_atom": 88}, {"atoms": "Si2–O6", "group": "O(O)", "length_ang": 1.695, "bond_order": 0.69, "charge": -0.57, "hydrogen_bonds_accepted": 0, "angle_from_the_leaving_atom": 72}], "other_changing_bonds": [{"atoms": "O3–H26", "length_ang": 1.473, "bond_order": 0.21}, {"atoms": "Ge5–O6", "length_ang": 2.601, "bond_order": 0.15}, {"atoms": "O6–O7", "length_ang": 1.629, "bond_order": 0.81}, {"atoms": "F8–H20", "length_ang": 1.407, "bond_order": 0.21}, {"atoms": "O9–H20", "length_ang": 1.043, "bond_order": 0.61}, {"atoms": "O11–H26", "length_ang": 1.042, "bond_order": 0.62}]}, {"point": "the products' complex", "molecules": "GeSiH₅O₃F + 5 H₂O", "free_energy_at_25_C_kJ_per_mol": {"ωB97M-V": -482.4, "PBE0-D3(BJ)": -463.7, "r²SCAN-D4": -475.5, "LC-ωPBE-D3(BJ)": -471.7, "ωB97M-V in C-PCM": -483.6}, "energy_without_thermal_terms_by_ωB97M-V_kJ_per_mol": -546.3, "centre": "Si2", "centre's_charge": 1.97, "centre's_neighbours": [{"atoms": "Si2–Ge5", "group": "GeH₃(O), which leaves", "length_ang": 3.191, "bond_order": 0, "charge": 0.84}, {"atoms": "Si2–O1", "group": "OH", "length_ang": 1.617, "bond_order": 0.8, "charge": -0.94, "hydrogen_bonds_accepted": 0}, {"atoms": "Si2–O3", "group": "OH", "length_ang": 1.624, "bond_order": 0.78, "charge": -0.94, "hydrogen_bonds_accepted": 0}, {"atoms": "Si2–O4", "group": "O(Ge)", "length_ang": 1.617, "bond_order": 0.77, "charge": -0.98, "hydrogen_bonds_accepted": 1}, {"atoms": "Si2–F8", "group": "F", "length_ang": 1.617, "bond_order": 0.61, "charge": -0.59, "hydrogen_bonds_accepted": 0}]}], "barrier": {"at_25_C_kJ_per_mol": {"ωB97M-V": 101.5, "PBE0-D3(BJ)": 80.0, "r²SCAN-D4": 53.7, "LC-ωPBE-D3(BJ)": 115.0, "ωB97M-V in C-PCM": 104.5}, "range_over_the_methods_kJ_per_mol": 61.3, "that_range_as_percent_of_ωB97M-V's_barrier": 60, "by_ωB97M-V_it_runs": "from the separate reactants to saddle 2", "its_parts_by_ωB97M-V_kJ_per_mol": {"energy_in_a_vacuum": 35.2, "the_continuum": 10.0, "zero_point_energy": 0.2, "thermal_enthalpy": -3.8, "minus_T_times_entropy": 59.9}, "the_same_rise_by_the_structures'_B3LYP-D4_kJ_per_mol": 78.0}, "rates": [{"celsius": 25, "barrier_by_ωB97M-V_kJ_per_mol": 101.5, "log10_of_the_rate_per_second_with_1_mol_per_L_of_etchant_with_its_parts_together": {"ωB97M-V": -5.0, "PBE0-D3(BJ)": -1.2, "r²SCAN-D4": 3.4, "LC-ωPBE-D3(BJ)": -7.4, "ωB97M-V in C-PCM": -5.5}}, {"celsius": 80, "barrier_by_ωB97M-V_kJ_per_mol": 113.1, "log10_of_the_rate_per_second_with_1_mol_per_L_of_etchant_with_its_parts_together": {"ωB97M-V": -3.9, "PBE0-D3(BJ)": -0.7, "r²SCAN-D4": 3.2, "LC-ωPBE-D3(BJ)": -5.9, "ωB97M-V in C-PCM": -4.3}}], "another_path": {"mechanism": "oxidation in several steps", "points": ["the reactants' complex", {"point": "saddle 3", "what": "Between the two ends of its descents, Si2–O7 forms and H19 moves from O7 to F8.", "unstable_mode_per_cm": "110i", "that_mode_mostly_changes": ["Si2–O7"], "free_energy_at_25_C_kJ_per_mol": {"ωB97M-V": 72.6, "PBE0-D3(BJ)": 72.0, "r²SCAN-D4": 65.4, "LC-ωPBE-D3(BJ)": 70.5, "ωB97M-V in C-PCM": 74.5}, "energy_without_thermal_terms_by_ωB97M-V_kJ_per_mol": 24.6, "centre": "Si2", "centre's_charge": 1.54, "centre's_neighbours": [{"atoms": "Si2–Ge5", "group": "GeH₃, which leaves", "length_ang": 2.383, "bond_order": 0.88, "charge": 0.14}, {"atoms": "Si2–O1", "group": "OH", "length_ang": 1.646, "bond_order": 0.76, "charge": -0.91, "hydrogen_bonds_accepted": 0, "angle_from_the_leaving_atom": 121}, {"atoms": "Si2–O3", "group": "OH₂", "length_ang": 1.796, "bond_order": 0.47, "charge": -0.72, "hydrogen_bonds_accepted": 0, "angle_from_the_leaving_atom": 99}, {"atoms": "Si2–O4", "group": "OH", "length_ang": 1.628, "bond_order": 0.8, "charge": -0.93, "hydrogen_bonds_accepted": 0, "angle_from_the_leaving_atom": 119}, {"atoms": "Si2–O7", "group": "OH(O)", "length_ang": 2.265, "bond_order": 0.23, "charge": -0.42, "hydrogen_bonds_accepted": 0, "angle_from_the_leaving_atom": 80}], "other_changing_bonds": [{"atoms": "O7–H19", "length_ang": 1.098, "bond_order": 0.54}, {"atoms": "F8–H19", "length_ang": 1.279, "bond_order": 0.29}], "other_imaginary_modes_counted_as_real_per_cm": ["10i"]}, {"point": "intermediate 2", "what": "an adduct", "molecules": "GeSiH₈O₅ + HF + 3 H₂O", "free_energy_at_25_C_kJ_per_mol": {"ωB97M-V": 48.3, "PBE0-D3(BJ)": 49.0, "r²SCAN-D4": 41.1, "LC-ωPBE-D3(BJ)": 51.4, "ωB97M-V in C-PCM": 51.3}, "energy_without_thermal_terms_by_ωB97M-V_kJ_per_mol": -10.9, "centre": "Si2", "centre's_charge": 1.54, "centre's_neighbours": [{"atoms": "Si2–Ge5", "group": "GeH₃, which leaves", "length_ang": 2.407, "bond_order": 0.85, "charge": 0.13}, {"atoms": "Si2–O1", "group": "OH", "length_ang": 1.688, "bond_order": 0.67, "charge": -0.87, "hydrogen_bonds_accepted": 1, "angle_from_the_leaving_atom": 121}, {"atoms": "Si2–O3", "group": "OH₂", "length_ang": 1.919, "bond_order": 0.38, "charge": -0.72, "hydrogen_bonds_accepted": 0, "angle_from_the_leaving_atom": 88}, {"atoms": "Si2–O4", "group": "OH", "length_ang": 1.67, "bond_order": 0.72, "charge": -0.91, "hydrogen_bonds_accepted": 0, "angle_from_the_leaving_atom": 124}, {"atoms": "Si2–O6", "group": "O(O)", "length_ang": 1.768, "bond_order": 0.57, "charge": -0.57, "hydrogen_bonds_accepted": 0, "angle_from_the_leaving_atom": 87}], "imaginary_modes_counted_as_real_per_cm": ["32i"]}, {"point": "saddle 4", "what": "Between the two ends of its descents, Ge5–O6 forms, Si2–Ge5 breaks, O6–O7 breaks and H14 moves from O4 to O7.", "unstable_mode_per_cm": "519i", "that_mode_mostly_changes": ["O6–O7", "Ge5–O6"], "free_energy_at_25_C_kJ_per_mol": {"ωB97M-V": 110.3, "PBE0-D3(BJ)": 89.0, "r²SCAN-D4": 50.6, "LC-ωPBE-D3(BJ)": 134.1, "ωB97M-V in C-PCM": 114.9}, "energy_without_thermal_terms_by_ωB97M-V_kJ_per_mol": 57.5, "centre": "Si2", "centre's_charge": 1.68, "centre's_neighbours": [{"atoms": "Si2–Ge5", "group": "GeH₃(O), which leaves", "length_ang": 2.551, "bond_order": 0.55, "charge": 0.21}, {"atoms": "Si2–O1", "group": "OH", "length_ang": 1.674, "bond_order": 0.68, "charge": -0.88, "hydrogen_bonds_accepted": 1, "angle_from_the_leaving_atom": 116}, {"atoms": "Si2–O3", "group": "OH₂", "length_ang": 1.799, "bond_order": 0.47, "charge": -0.72, "hydrogen_bonds_accepted": 0, "angle_from_the_leaving_atom": 89}, {"atoms": "Si2–O4", "group": "OH", "length_ang": 1.661, "bond_order": 0.73, "charge": -0.92, "hydrogen_bonds_accepted": 0, "angle_from_the_leaving_atom": 132}, {"atoms": "Si2–O6", "group": "O(Ge)(O)", "length_ang": 1.678, "bond_order": 0.7, "charge": -0.61, "hydrogen_bonds_accepted": 0, "angle_from_the_leaving_atom": 67}], "other_changing_bonds": [{"atoms": "Ge5–O6", "length_ang": 2.436, "bond_order": 0.25}, {"atoms": "O6–O7", "length_ang": 1.753, "bond_order": 0.66}]}, "the products' complex"], "barrier_at_25_C_kJ_per_mol": {"ωB97M-V": 110.3, "PBE0-D3(BJ)": 89.0, "r²SCAN-D4": 65.4, "LC-ωPBE-D3(BJ)": 134.1, "ωB97M-V in C-PCM": 114.9}}, "net_reaction": {"about": "That bond's reaction with the neutral reagent, between separate molecules in the continuum with no explicit water, each at 1 mol/L but for water, which is pure. The path's own products may differ from these, as by taking up water. Against eight measured equilibria, ωB97M-V's net reactions are 28 kJ/mol (109%) too favourable for the four in which HF replaces a borate's OH, and 6 (47%) off on average for the rest.", "smiles": "OO + O[Si](O)(O)[GeH3] >> O + O[Si](O)(O)[O][GeH3]", "free_energy_at_25_C_kJ_per_mol": {"ωB97M-V": -469.8, "PBE0-D3(BJ)": -448.8, "r²SCAN-D4": -460.3, "LC-ωPBE-D3(BJ)": -463.4, "CCSD(T)": -477.1, "ωB97M-V in C-PCM": -467.1}, "energy_without_thermal_terms_by_ωB97M-V_kJ_per_mol": -487.4}, "starts_in_the_search": 7723, "series": ["Si–GeH₃, with OH or GeH₃ on the centre, in which what changes is the number of GeH₃ groups on the centre", "Si–GeH₃, with H or OH on the centre, in which what changes is the number of OH groups on the centre", "Si–GeH₃, with OH or F on the centre, in which what changes is the number of F groups on the centre", "M(OH)₃–M′H₃, in which what changes is the elements M and M′", "Si(OH)₃–GeH₃ with each etchant"], "structures_ang": {"the separate cluster": ["O -0.523 -1.989 -0.038", "Si 0.410 -0.636 0.072", "O 1.190 -0.722 1.519", "O 1.567 -0.769 -1.092", "Ge -0.868 1.366 -0.151", "H -1.134 -2.079 -0.785", "H 0.675 -0.618 2.335", "H 2.160 -0.019 -1.254", "H -1.792 1.560 1.068", "H -1.745 1.314 -1.419", "H 0.060 2.593 -0.255"], "the reactants' complex": ["O 1.233 2.597 -0.845", "Si 0.081 1.497 -0.437", "O -0.013 0.444 -1.704", "O 0.709 0.792 0.915", "Ge -2.065 2.418 0.055", "O 2.652 -1.114 0.893", "O 2.026 -2.169 0.137", "F -1.677 -1.583 -1.321", "O -1.121 -0.403 2.504", "O -0.631 -2.373 0.653", "O 2.137 -1.187 -2.327", "H 1.166 3.045 -1.702", "H -0.686 -0.281 -1.648", "H 0.066 0.408 1.565", "H -3.011 1.310 0.563", "H -2.697 3.056 -1.198", "H -1.961 3.498 1.151", "H 1.957 -0.404 0.907", "H 2.129 -1.857 -0.812", "H -1.217 -1.955 -0.423", "H -0.951 -0.538 3.450", "H -1.994 0.020 2.451", "H -0.841 -1.731 1.375", "H 0.350 -2.299 0.503", "H 1.422 -0.519 -2.205", "H 2.940 -0.672 -2.500"], "saddle 1": ["O -0.951 1.344 0.117", "Si 0.262 0.932 -0.994", "O 0.230 1.858 -2.372", "O 1.518 1.777 -0.190", "Ge 1.463 -1.143 -0.858", "O -2.198 0.417 -2.613", "O -1.143 -0.297 -1.917", "F -2.259 -1.748 -0.440", "O 1.991 1.023 2.398", "O -0.974 -2.022 1.843", "O -0.488 0.384 2.490", "H -1.859 1.100 -0.119", "H -0.522 1.685 -2.962", "H 1.437 2.744 -0.179", "H 2.167 -1.295 0.509", "H 2.579 -1.124 -1.931", "H 0.638 -2.423 -1.094", "H -2.251 -0.073 -3.453", "H -1.712 -1.032 -1.182", "H 2.591 0.261 2.403", "H 0.524 0.560 2.569", "H 1.941 1.307 1.448", "H -0.640 -0.625 2.285", "H -0.156 -2.507 1.650", "H -0.742 0.844 1.622", "H -1.448 -1.948 0.970"], "intermediate 1": ["O 0.492 -1.395 1.258", "Si 0.061 0.242 1.133", "O 0.840 1.028 -0.147", "O -1.267 -0.119 -0.008", "Ge -1.487 1.224 2.718", "O 1.269 0.813 2.341", "O 2.672 0.760 1.892", "F -0.205 0.291 -3.874", "O 1.053 -2.757 -1.032", "O -0.893 -1.440 -2.067", "O 0.008 2.107 -2.372", "H 1.146 -1.580 1.948", "H 1.741 1.314 0.076", "H -2.065 -0.473 0.411", "H -1.090 1.124 4.209", "H -2.897 0.586 2.601", "H -1.686 2.734 2.426", "H -0.854 2.527 -2.222", "H 2.985 -0.086 2.259", "H -0.103 -2.029 -1.790", "H -1.077 -0.833 -1.196", "H 0.906 -2.344 -0.141", "H -0.603 -0.836 -2.809", "H 0.882 -3.704 -0.913", "H -0.118 1.138 -3.213", "H 0.290 1.711 -1.488"], "saddle 2": ["O 0.926 -1.009 0.786", "Si 0.263 0.553 0.912", "O 1.317 1.245 -0.254", "O -1.127 0.696 -0.042", "Ge -1.242 0.035 2.901", "O 0.740 1.561 2.189", "O 1.973 2.586 1.902", "F 1.026 -1.201 -3.328", "O 0.195 -2.361 -1.337", "O -2.240 -1.624 -1.000", "O 1.332 1.079 -2.763", "H 0.689 -1.625 1.496", "H 1.888 1.925 0.157", "H -0.989 1.137 -0.896", "H -2.201 -1.133 2.504", "H -2.185 1.199 3.310", "H -0.567 -0.439 4.217", "H 0.592 1.605 -3.110", "H 1.487 3.422 2.009", "H 0.547 -1.886 -2.196", "H -2.708 -2.135 -0.322", "H 0.587 -1.871 -0.543", "H -1.989 -0.772 -0.564", "H -0.812 -2.167 -1.264", "H 1.176 0.013 -3.042", "H 1.320 1.166 -1.724"], "the products' complex": ["O -1.637 0.651 -1.099", "Si -1.881 0.166 0.424", "O -1.012 0.990 1.521", "O -1.667 -1.436 0.486", "Ge -2.345 -2.798 1.513", "O 1.618 -0.455 -2.377", "O 1.134 -1.856 -0.039", "F -3.413 0.477 0.837", "O 1.614 0.391 1.378", "O 2.101 1.834 -0.885", "O -0.314 2.898 -1.562", "H -1.181 1.527 -1.266", "H -0.034 0.820 1.555", "H 2.048 1.408 0.006", "H -2.457 -2.251 2.943", "H -1.303 -3.909 1.365", "H -3.705 -3.148 0.897", "H 2.406 -0.742 -2.863", "H 0.161 -1.859 0.066", "H 2.168 0.293 2.167", "H 1.292 -1.443 -0.923", "H 1.552 -0.509 0.955", "H 0.599 2.626 -1.293", "H 2.938 2.321 -0.906", "H 1.875 0.394 -1.948", "H -0.557 3.613 -0.954"], "saddle 3": ["O 1.012 1.095 1.467", "Si 0.341 0.275 0.208", "O 0.620 1.647 -0.916", "O 1.278 -0.754 -0.636", "Ge -2.027 0.088 0.010", "O 0.893 -1.262 2.866", "O -0.073 -1.287 1.796", "F -0.406 -3.602 1.372", "O 1.326 -3.416 -0.530", "O -0.167 3.989 -0.200", "O -0.087 1.261 -3.361", "H 1.130 0.565 2.278", "H 0.359 1.502 -1.893", "H 1.269 -1.746 -0.523", "H -2.488 -1.382 0.038", "H -2.724 0.831 1.170", "H -2.516 0.715 -1.315", "H 0.328 -1.219 3.659", "H -0.231 -2.355 1.598", "H -0.970 0.856 -3.356", "H 0.677 -3.608 0.205", "H 2.181 -3.735 -0.206", "H 0.314 2.578 -0.626", "H 0.469 4.414 0.399", "H 0.482 0.615 -3.811", "H -0.991 3.935 0.311"], "intermediate 2": ["O 1.307 -0.596 0.241", "Si 0.561 0.649 1.104", "O -0.745 0.749 -0.298", "O 0.986 2.184 0.602", "Ge -1.249 0.183 2.620", "O 1.626 0.567 2.513", "O 3.031 0.851 2.184", "F 0.563 -1.029 -3.680", "O 0.189 -2.161 -1.619", "O 0.092 1.449 -2.674", "O -2.314 -1.400 -0.751", "H 2.049 -1.015 0.703", "H -0.406 1.038 -1.209", "H 1.744 2.549 1.081", "H -1.985 -1.117 2.213", "H -2.303 1.314 2.570", "H -0.826 0.017 4.095", "H -3.077 -1.277 -1.337", "H 3.253 1.516 2.859", "H 0.396 -1.551 -2.776", "H 0.926 1.942 -2.622", "H 0.651 -1.614 -0.924", "H 0.318 0.605 -3.126", "H -0.764 -2.056 -1.395", "H -2.672 -1.769 0.074", "H -1.350 -0.027 -0.447"], "saddle 4": ["O 1.336 -0.771 0.292", "Si 0.632 0.612 0.919", "O -0.681 0.664 -0.311", "O 1.270 1.999 0.265", "Ge -1.147 0.246 2.711", "O 1.236 0.699 2.483", "O 2.939 1.110 2.518", "F 0.600 -0.935 -3.685", "O 0.259 -2.216 -1.706", "O -0.172 1.434 -2.665", "O -2.224 -1.424 -0.763", "H 1.994 -1.202 0.860", "H -0.451 1.016 -1.266", "H 2.025 2.311 0.791", "H -2.279 -0.547 2.001", "H -1.726 1.622 3.113", "H -0.803 -0.527 3.998", "H -2.978 -1.251 -1.350", "H 2.861 1.758 3.237", "H 0.453 -1.518 -2.817", "H 0.561 2.070 -2.683", "H 0.732 -1.734 -0.976", "H 0.163 0.629 -3.127", "H -0.690 -2.118 -1.463", "H -2.604 -1.811 0.044", "H -1.307 -0.117 -0.420"]}, "run_times": ["search by a learned potential (OrbMol-v2) plus a model of solvation (26 atoms): 1,074 s on 32 vCPUs (AMD EPYC).", "convergence of saddles, with the descents to their ends, by B3LYP-D4 in C-PCM water, in PySCF, 5 runs (26 atoms): 524 to 1,218 s each on 8 vCPUs (AMD EPYC).", "relaxation of the lowest candidates by B3LYP-D4 in C-PCM water, in PySCF, 6 runs (26 atoms): 38 to 564 s each on 8 vCPUs (AMD EPYC, Intel Xeon).", "vibrations by B3LYP-D4 in C-PCM water, in PySCF, 8 runs (26 atoms): 763 to 1,558 s each on 16 vCPUs (AMD EPYC, Intel Xeon).", "def2-TZVPD single points in PySCF, in four functionals in SMD water, and in ωB97M-V also in C-PCM and a vacuum, 16 runs (3 to 26 atoms): 18 to 1,486 s each on 4 vCPUs (AMD EPYC).", "search by a learned potential (OrbMol-v2) plus a model of solvation, 3 runs (11 to 15 atoms): 26 to 381 s each on 16 vCPUs (AMD EPYC, Intel Xeon).", "relaxation of the lowest candidates by B3LYP-D4 in C-PCM water, in PySCF, 5 runs (3 to 15 atoms): 17 to 149 s each on 4 vCPUs (AMD EPYC).", "vibrations by B3LYP-D4 in C-PCM water, in PySCF, 5 runs (3 to 15 atoms): 7 to 336 s each on 4 vCPUs (AMD EPYC, Intel Xeon).", "search by a learned potential (OrbMol-v2) plus a model of solvation, 2 runs (3 to 4 atoms): 10 to 60 s each on 4 vCPUs (AMD EPYC)."]}